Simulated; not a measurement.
{"formula": "Na", "space_group": "Im-3m", "property": "sound speeds, the Debye temperature, and rough estimates of the thermal conductivity", "method": {"name": "Christoffel's equation for sound, starting from the crystal as relaxed in revPBE", "program": "dft", "run_in": "revPBE", "by_quantity": ["Debye temperature, longitudinal speed of sound, transverse speed of sound: revPBE, from the elastic constants"], "in_general": "The elastic constants, from strained cells in the ground state's own method, give the speeds and the Debye temperature. Cahill's model gives the conductivity of a glass, and Slack's formula a rough one for the crystal, with no scattering calculated and the anharmonicity guessed from Poisson's ratio. In our test on 51 measured crystals, with r²SCAN's elastic constants, Slack's was typically off by a factor of 2.6, either way. The ground state's own program gives the stresses. Our own scripts fit the elastic constants to them, and apply the published formulas."}, "structure": {"cell": {"a": 4.284}, "sites": [["Na", "2a", 0, 0, 0]], "relaxed_in": "revPBE", "starting_structure": "a measured one from the Crystallography Open Database"}, "values": {"longitudinal_sound_speed_of_a_polycrystal_in_km/s": 3.28, "shear_sound_speed_of_a_polycrystal_in_km/s": 1.63, "Debye_mean_of_the_sound_speeds_in_km/s": 1.69, "highest_sound_speed_in_any_direction_in_km/s": 3.89, "lowest_sound_speed_in_any_direction_in_km/s": 0.83, "acoustic_impedance_of_a_polycrystal_in_MRayl": 3.2, "Debye_temperature_from_the_elastic_constants_in_K": 148, "least_lattice_thermal_conductivity_at_300_K_by_Cahill's_model_in_W/(m_K)": 0.31, "lattice_thermal_conductivity_at_300_K_by_Slack's_formula_in_W/(m_K)": null}, "notes_on_the_results": {"notes": ["Sound, from the elastic constants by the DFT code's revPBE: in a polycrystal 3.28 km/s lengthwise and 1.63 in shear, from a bulk modulus of 7.0 GPa, a shear modulus of 2.6 GPa and a density of 0.97 g/cm³. Its acoustic impedance is 3.2 MRayl.", "The three waves' speeds in km/s are 2.86, 2.43 and 2.43 along a. Over all directions they range from 0.83 to 3.89.", "Debye temperature: 148 K, from a mean speed of 1.69 km/s, which is over the single crystal's directions and weights the slowest waves most.", "Cahill's model gives 0.31 W/(m K) at 300 K for the conductivity that its lattice would have as a glass, which is roughly the least that it could have.", "In revPBE it is a metal, whose electrons carry and scatter heat, so Slack's estimate is left out."]}, "run_times": {"this_calculation": ["revPBE relaxation in a fixed cell for the elastic constants, 2 runs (1 atom, 22×22×22 k-mesh, 1 step): 5 to 6 s each on 4 vCPUs (AMD EPYC)."]}}